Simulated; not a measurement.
{"film": "amorphous In–Zn oxide (In:Zn = 1:5)", "defect": "one H in an oxygen vacancy", "method": "Plane-wave PAW DFT in VASP 6.6.1, with the potentials In_d, Ga_d_GW, Zn, O and H, at 450 eV, in a periodic amorphous cell of about 72 metal atoms, made self-consistent at the one k-point (¼, ¼, ¼). Each run begins with a rough one in PBEsol, which in a charged cell gives a BRMIX warning, as it starts from neutral atoms. Every run is a single point at a structure that r²SCAN relaxed in our DFT code, in a cell that a learned potential had quenched. A defect's structure is a minimum from a search about one site. It needn't be the lowest there, nor its charge the stable one. The cell has one defect for about 100 O, and a uniform background cancels any charge. Its O are matched to the perfect film's by the least movement, which also names any vacant site, and a distance from the defect is from the nearest of that site and its H. r²SCAN and LAK are meta-GGAs, and HSE06 is a screened hybrid. A quadrupole coupling, as NMR sees it, is C_Q = eQV_zz/h, where V_zz is the largest principal value in size of the electric field gradient at the nucleus, with the atoms at rest and no spin. η is that tensor's asymmetry, from 0 to 1, and near 1 the sign of C_Q means little. Q is 2.85783 for ²H, −25.58 for ¹⁷O, 772 for ¹¹⁵In, 107 for ⁷¹Ga and 122 for ⁶⁷Zn, in mb (Pyykkö, Mol. Phys. 116, 1328, 2018), the last good to 8%. The cores are frozen, so their polarisation is left out. The atoms described are any H, any hydroxyl's O, the nearest metal to any H on metal and, where electrons are trapped, the nearby metal or pair of metals whose spheres gain most s electrons in r²SCAN. Beside an H, those must also match the metals that hold the electrons in our DFT code. If that leaves no O or no metal, the most changed one is added, which is that within 4 Å whose 1s level the defect moves most, up or down. In, Ga and Zn count as bonded to O within 2.65, 2.35 and 2.5 Å, and to H within 2.45, 2.2 and 2.25, and H to O within 1.3.", "film's_making": "The film is modelled by 6 cubic, periodic and stoichiometric cells of 150 atoms, with no surface and no hydrogen of their own. A learned potential cooled each from a melt, at 30 K/ps from 1,900 to 700 K, at no pressure. Most compositions were cooled more slowly, but those like this one then tend to crystallise. 2 more of this film's cells were dropped for beginning to crystallise. r²SCAN relaxed the cells to zero pressure, though a cube keeps a shear stress of about 1 GPa, and aged them: it put a vacancy (neutral, and +2) or a proton at each O, or a hydride beside each metal atom, relaxed, undid that and relaxed again, and kept any form that was over 0.04 eV lower with no O–O or metal–metal bond. A wider search can still find lower ones. A sputtered or ALD film isn't made so, and its structure may differ.", "known_errors": "Against PySCF's r²SCAN with all electrons in 11 small molecules, the gradients at In, Ga and Zn were on average 10 to 12% too small with the usual potentials, and 2 to 4% with semicore ones, which free the next s and p shells. With either they were about 4% too small at O, and 3% too large at H. In four cells of amorphous InGaZnO₄, semicore potentials raised In's by 10%, Ga's by 9% and Zn's by 4%. No value here is corrected for that. In five defects' cells with the usual potentials, a cutoff of 600 eV or four k-points moved an element's in r²SCAN by under 1% on average. No larger cell was tried, and no second code has repeated a film.", "lab_check": "Against seven measured couplings of Zn, Ga and O in crystalline oxides and hydroxides, r²SCAN's median miss was 20%, which misses our bar of 15%, LAK's 20% and HSE06's 18%. r²SCAN's were 20 to 26% too small at three Ga, 43% at the one Zn, and up to 17% too large at three O. With semicore potentials, which we tried afterwards, its median miss was 18%. We found none at In or H, or in a film.", "series": "Quadrupole couplings: single H atoms in oxygen vacancies in amorphous In–Zn oxide (In:Zn = 1:5)", "cell": {"name": "cell 3, site 128", "atoms_with_no_defect": "In12 Zn60 O78", "side_Å": 12.24, "film's_density_g/cm³": 5.92}, "charge": "+1", "hydrogen_is": "H on metal", "metals_about_the_vacant_site_in_the_perfect_film": "In2Zn2", "atoms_within_4_Å_of_the_defect_or_described_below,_by_their_numbers_in_this_cell,_xyz_in_Å": "the vacant site: 0.30 0.30 -0.15; H 149: 0.00 0.00 0.00; Zn 48: 0.36 -1.16 1.25; Zn 31: 0.96 2.22 -0.10; In 11: -1.87 0.69 -0.38; O 112: 1.46 1.67 1.69; O 86: -1.78 1.64 1.43; O 99: -1.37 -1.48 2.04; In 2: 2.68 -0.07 -1.70; O 105: 0.22 2.43 -2.11; O 107: 2.62 1.90 -1.03; O 80: 1.16 -1.41 -2.42; O 100: -1.82 0.16 -2.41; O 118: 0.74 -2.91 0.46; O 145: 3.14 -0.95 0.16; Zn 41: 0.22 -2.83 -1.42; Zn 44: 2.84 0.11 1.85; Zn 19: -0.16 2.26 2.57; O 87: 1.56 -1.01 2.86; Zn 40: -2.00 0.18 2.84; O 135: -3.46 -0.73 -0.07; O 76: -1.81 -2.86 -1.09; Zn 25: -0.51 -0.87 -3.45; Zn 14: -2.59 -2.39 0.67; O 72: 0.43 4.06 0.22; Zn 56: -1.11 1.82 -3.40; Zn 22: 2.69 -2.86 0.47", "nuclei": [{"nucleus": "²H of atom 149", "is": "an H on metal", "neighbours_(and_how_many_O_each_metal_has)": "Zn at 1.75 Å (3 O), In at 2.03 Å (4 O); nearest O at 2.79 and 2.82 Å", "C_Q_MHz": {"r²SCAN": 0.038, "LAK": 0.039, "HSE06": 0.04}, "η": {"r²SCAN": 0.5, "LAK": 0.51, "HSE06": 0.5}}, {"nucleus": "¹⁷O of atom 105", "is": "the most changed O within 4 Å", "neighbours_(and_how_many_O_each_metal_has)": "Zn at 1.95 Å (4 O), Zn at 1.96 Å (4 O), Zn at 2.15 Å (4 O), In at 2.18 Å (6 O)", "from_the_defect_Å": 2.9, "in_the_perfect_film": "Zn at 1.90 Å (4 O), Zn at 1.90 Å (4 O), In at 2.09 Å (6 O)", "moved_from_there_Å": 0.24, "in_the_perfect_film_in_r²SCAN": {"C_Q_MHz": 2.55, "η": 0.64}, "C_Q_MHz": {"r²SCAN": 1.55, "LAK": 1.46, "HSE06": 1.64}, "η": {"r²SCAN": 0.77, "LAK": 0.93, "HSE06": 0.77}}, {"nucleus": "⁶⁷Zn of atom 48", "is": "the nearest metal to an H on metal", "neighbours": "O at 1.93, 1.96 and 2.01 Å; H at 1.75 Å; nearest metal Zn at 2.85 Å", "from_the_defect_Å": 1.75, "in_the_perfect_film": "O at 1.98, 1.98, 1.99 and 2.00 Å; nearest metal Zn at 2.94 Å", "moved_from_there_Å": 0.19, "in_the_perfect_film_in_r²SCAN": {"C_Q_MHz": 6.4, "η": 0.91}, "C_Q_MHz": {"r²SCAN": 7.5, "LAK": 7.5, "HSE06": 7.6}, "η": {"r²SCAN": 0.66, "LAK": 0.61, "HSE06": 0.64}}], "other_atoms_within_4_Å": {"columns": "the atom (and its neighbours), its distance from the defect in Å, C_Q in MHz in the perfect film in r²SCAN, the same here in r²SCAN, LAK and HSE06, and η here in r²SCAN", "rows": ["Zn 31 (4 O) 2.02 19.8 31.8 32.4 32.1 0.05", "In 11 (4 O and 1 H, was 5 O) 2.03 350 -313 -311 -335 0.76", "O 112 (Zn4) 2.57 3.00 1.82 1.77 1.87 0.89", "O 86 (InZn3) 2.82 -2.52 -2.72 -2.56 -2.87 0.10", "O 99 (Zn4) 2.87 -2.16 -1.92 -1.88 -1.95 0.52", "In 2 (5 O) 2.87 246 248 244 258 0.24", "O 107 (In2Zn2) 2.95 -2.13 -2.48 -2.41 -2.54 0.94", "O 80 (InZn3) 2.97 -2.67 -3.29 -3.10 -3.48 0.74", "O 100 (InZn3) 3.02 -2.19 2.46 2.31 2.58 0.71", "O 118 (Zn4) 3.04 1.57 -1.38 -1.34 -1.40 0.91", "O 145 (InZn3) 3.12 2.46 1.93 1.85 2.00 0.34", "Zn 41 (4 O) 3.18 16.0 15.9 16.3 16.3 0.11", "Zn 44 (4 O) 3.24 30.4 18.6 19.0 19.0 0.74", "Zn 19 (4 O) 3.39 -21.1 20.5 20.8 20.9 0.48", "O 87 (Zn4) 3.41 -0.88 -2.78 -2.69 -2.86 0.22", "Zn 40 (4 O) 3.48 -10.6 -14.8 -15.1 -15.4 0.68", "O 135 (InZn3) 3.54 2.63 -2.27 -2.17 -2.35 0.92", "O 76 (InZn3) 3.56 1.66 1.54 1.51 1.47 0.47", "Zn 25 (4 O) 3.59 10.6 8.8 8.9 9.1 0.82", "Zn 14 (4 O) 3.59 -17.2 -19.0 -19.3 -19.7 0.62", "O 72 (InZn3) 3.78 2.55 2.69 2.62 2.75 0.06", "Zn 56 (4 O) 3.85 20.1 15.5 15.9 16.0 0.75", "Zn 22 (4 O) 3.95 23.7 24.8 25.4 25.0 0.17"]}, "run_times": ["r²SCAN ground state, with core levels and field gradients, in VASP, 2 runs (150 atoms): 383 to 564 s each on 16 vCPUs (AMD EPYC).", "LAK ground state, with core levels and field gradients, in VASP (150 atoms): 373 s on 16 vCPUs (AMD EPYC).", "HSE06 ground state, with core levels and field gradients, in VASP (150 atoms): 2,057 s on 16 vCPUs (AMD EPYC)."]}